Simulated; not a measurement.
{"formula": "BaTiTeO6", "space_group": "P312", "property": "Seebeck coefficient against doping and temperature", "of": {"carriers": "holes"}, "method": {"name": "Boltzmann equation at a constant relaxation time, on r²SCAN's bands with spin–orbit coupling", "program": "The DFT code and BoltzTraP2 26.3.1", "known_error": "In our only tests with gaps over 1 eV in r²SCAN, on three oxides and TiCoSb, whose gaps reach 2.2 eV, it fell short of all 14 measured coefficients, typically by a third."}, "notes": ["BoltzTraP2 interpolated the bands from 65 k-points that symmetry leaves distinct, and misses further points near the edges by about 1 meV.", "Each mass is that of one parabolic band with as many holes and the same conductivity or Seebeck coefficient.", "The values without an axis are for grains of all orientations side by side.", "While one sign of carrier conducts, the coefficient depends on how the relaxation time changes with energy, and not on its length. The second set of values has scattering in proportion to the density of states, which in doped crystals missed measurements by more, nearly always falling short, and sometimes had the wrong sign.", "Doping only moves the Fermi level in the static crystal's bands, which is crude at 10²¹ per cm³. Phonon drag and polarons are left out, and whether the crystal can be so doped or so heated isn't calculated.", "The remaining notes are on the crystal's structure and ground state.", "The gap in r²SCAN is typically 20 to 30% too narrow, by our tests."], "caution": "Some of these results are doubtful; see the notes after them.", "values": {"net_doping_per_cm3": [1e+18, 1e+19, 1e+20, 1e+21], "seebeck_coefficient_microvolt_per_K": {"300 K": [694, 496, 306, 144], "600 K": [790, 592, 394, 201], "900 K": [830, 632, 434, 237]}, "seebeck_coefficient_with_scattering_by_density_of_states_microvolt_per_K": {"300 K": [571, 374, 185, 49], "600 K": [703, 505, 309, 128], "900 K": [768, 569, 372, 180]}, "seebeck_coefficient_by_axis_microvolt_per_K": {"a": {"300 K": [692, 494, 303, 141], "600 K": [794, 596, 398, 207], "900 K": [844, 646, 448, 253]}, "c": {"300 K": [695, 497, 307, 146], "600 K": [787, 589, 391, 197], "900 K": [819, 620, 422, 223]}}, "conductivity_over_relaxation_time_1e18_per_ohm_m_s": {"300 K": [0.009, 0.089, 0.86, 6.9], "600 K": [0.0052, 0.052, 0.52, 4.6], "900 K": [0.0036, 0.036, 0.36, 3.3]}, "conductivity_over_relaxation_time_by_axis_1e18_per_ohm_m_s": {"a": {"300 K": [0.0058, 0.058, 0.56, 4.4], "600 K": [0.0034, 0.034, 0.33, 3.0], "900 K": [0.0024, 0.024, 0.24, 2.3]}, "c": {"300 K": [0.015, 0.15, 1.5, 12], "600 K": [0.0089, 0.089, 0.88, 7.8], "900 K": [0.0059, 0.059, 0.59, 5.4]}}, "fermi_level_below_the_valence_band_top_eV": {"300 K": [-0.14, -0.08, -0.01, 0.06], "600 K": [-0.36, -0.24, -0.12, 0.01], "900 K": [-0.6, -0.42, -0.24, -0.05]}, "conductivity_mass_in_electron_masses": {"300 K": [3.1, 3.2, 3.3, 4.1], "600 K": [5.4, 5.4, 5.5, 6.1], "900 K": [7.8, 7.8, 7.9, 8.5]}, "seebeck_mass_in_electron_masses": {"300 K": [4.7, 4.7, 4.9, 5.7], "600 K": [5.0, 5.0, 5.0, 4.8], "900 K": [4.5, 4.5, 4.5, 4.4]}, "highest_power_factor_over_relaxation_time_1e10_W_per_m_K2_s": {"300 K": 14, "600 K": 19, "900 K": 19}, "doping_at_that_power_factor_per_cm3": {"300 K": 9e+20, "600 K": 1e+21, "900 K": 1e+21}, "seebeck_coefficient_at_that_power_factor_microvolt_per_K": {"300 K": 153, "600 K": 201, "900 K": 237}, "gap_of_these_bands_eV": 2.96}, "structure": {"cell": {"a": 5.233, "c": 5.748}, "sites": [["Ba", "1a", 0, 0, 0], ["Ti", "1d", "1/3", "2/3", 0.5], ["Te", "1f", "2/3", "1/3", 0.5], ["O", "6l", 0.3937, 0.0057, 0.6904]], "relaxed_in": "r²SCAN", "starting_structure": "a calculated one, made by putting other elements into a structure from the Materials Project or the Crystallography Open Database and relaxing it with the learned potential PET-OMat"}, "ground_state": {"method": "r²SCAN", "program": "dft", "energy_above_hull_meV_per_atom": 0, "magnetic_order": "none"}, "notes_on_the_results": {"notes": ["The bands have a gap of 2.96 eV, against a gap of 2.96 eV without spin–orbit coupling.", "Within 0.3 eV of their top, the valence bands have maxima at Γ (one valley), at a point near k = (0.33, 0.33, 0.24) (2 valleys, in one spin–orbit branch, 0.03 eV lower), at a point near k = (0.33, 0.33, 0.22) (2 valleys, in one spin–orbit branch, 0.05 eV lower), at A (one valley, shared by 3 bands of one spin, 0.26 eV lower) and further off at other points. Here k is in the reciprocal axes of the conventional cell. Valleys with a barrier of under 15 meV between them count as one. Where the coupling parts the spins, a valley that is named for a point may lie beside it.", "The highest power factor is sought among the dopings of 10¹⁷ to 10²¹ per cm³ that give the coefficient the carriers' own sign, and leave the Fermi level within 0.5 eV of the gap. At 600 and 900 K it is still rising at one of those limits."]}, "run_times": {"this_property": ["r²SCAN+SOC single point with band energies, 2 runs (9 atoms, 81 k-points): 9 s (bands at 44 k-points) and 12 s (bands at 49 k-points) on 16 vCPUs (AMD EPYC).", "BoltzTraP2, band interpolation and Boltzmann transport (9 atoms, 18 bands, 65 irreducible k-points): 8 s on 4 vCPUs (AMD EPYC).", "BoltzTraP2, band interpolation and search for valleys (9 atoms, 18 bands, 65 irreducible k-points): 2 s on 4 vCPUs (AMD EPYC).", "Together these used 6.3 vCPU-minutes."]}}